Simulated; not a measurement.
{"formula": "Na2Cu2CrS4", "space_group": "Cm", "property": "magnetic ground state among collinear orders", "method": {"name": "r²SCAN", "program": "dft", "known_error": "On metals of V to Ni other than oxides and halides in our tests, it told rightly whether a magnet has a net moment or is an antiferromagnet in 82 of 96, made strong magnets' net moments 14% too large on average, and gave moments to 13 of 22 that have no magnetic order. Its competing phases and elements may have used any of our builds. Put on one zero, their energies agreed within 0.13 meV per atom in nine of ten, but about one magnetic run in fifty ended in another state."}, "notes": ["The moments are spins alone, and a site's is that within a sphere whose radius is about 0.4 of its atom's shortest bond.", "A label such as Cu1 counts that element's sites, in the structure's order.", "The polarisation is averaged over about 0.1 eV.", "Moments that are too large can reverse the polarisation's sign, as they do in iron.", "In our tests r²SCAN made most magnetic metals' net moments too large, a few by over half. A weak moment can be several times too large, and even a large one may not be real."], "caution": "Some of these results are doubtful; see the notes after them.", "structure": {"cell": {"a": 14.351, "b": 3.526, "c": 6.758, "beta": 108.43}, "sites": [["Na", "2a", 0, 0, 0], ["Na", "2a", 0.2608, 0, 0.1228], ["Cu", "2a", 0.432, 0, 0.5581], ["Cu", "2a", 0.7492, 0, 0.6601], ["Cr", "2a", 0.0938, 0, 0.5114], ["S", "2a", 0.3455, 0, 0.7823], ["S", "2a", 0.6035, 0, 0.7647], ["S", "2a", 0.6419, 0, 0.3204], ["S", "2a", 0.9263, 0, 0.3486]], "relaxed_in": "r²SCAN", "starting_structure": "a calculated one from the Alexandria database"}, "values": {"magnetic_order": "ferromagnetic", "kind_of_order_is_decided_in_this_method": false, "net_moment_μB_per_formula_unit": 2.45, "magnetisation_T": 0.18, "site_moments_μB": {"Cu1": -0.11, "Cu2": -0.08, "Cr": 2.62, "S1": -0.04, "S2": -0.07, "S3": -0.06, "S4": -0.09}, "spin_polarisation_at_fermi_level_percent": 68, "list_of_orders": [{"order": "parallel spins", "energy_meV_per_magnetic_atom": 0}, {"order": "spins opposed in none of the Cr–Cr pairs at 3.53 Å, none at 6.76 Å and all at 7.39 Å", "energy_meV_per_magnetic_atom": 0.9}, {"order": "spins opposed in none of the Cr–Cr pairs at 3.53 Å, all at 6.76 Å and half at 7.39 Å", "energy_meV_per_magnetic_atom": 10.3}, {"order": "spins opposed in none of the Cr–Cr pairs at 3.53 Å, all at 6.76 Å and none at 7.39 Å", "energy_meV_per_magnetic_atom": 11.9}, {"order": "spins opposed in all of the Cr–Cr pairs at 3.53 Å, all at 6.76 Å and half at 7.39 Å", "energy_meV_per_magnetic_atom": 19.4}]}, "ground_state": {"method": "r²SCAN", "program": "dft", "energy_above_hull_meV_per_atom": 75}, "notes_on_the_results": {"notes": ["By their coarse meshes of k-points, the list's energies can be several meV off.", "The magnetic order is undecided, since the lowest states are too close to rank with confidence. One of them has opposed spins and no net moment, and the values are for another.", "This is the lowest state found from ten collinear starts. The list's distances and energies, per Cr, are from rougher runs with fewer k-points, on the structure relaxed from parallel spins. With the full k-points, and relaxed only where that promised a gain, the best other state lies 2.9 meV per Cr higher. The list leaves out further states, from +12.7 up."]}}